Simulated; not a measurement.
{"formula": "KInP2O7", "space_group": "P2_1/c", "property": "refractive index and optical absorption", "method": {"name": "r²SCAN by independent particles, moved to HSE06's gap, without excitons, local fields, phonons or spin–orbit coupling", "program": "dft", "known_error": "In our tests on 54 crystals with direct gaps over 1.2 eV, it missed the refractive index measured below the gap by 3% on average, while Abbe numbers were about a quarter too high, and absorption near the edge was often only half the measured."}, "notes": ["The onsets share the error of HSE06's gap. In our tests on 19 crystals other than halides to which it gave over 6 eV, HSE06 missed the measured gap, mostly an edge of absorption, by 0.65 eV on average, and was usually too narrow.", "The remaining notes are on the crystal's structure and ground state.", "The gap in r²SCAN is typically 20 to 30% too narrow, by our tests."], "values": {"refractive_index_at_long_wavelengths": 1.58, "electronic_permittivity": 2.49, "refractive_index_at_589_nm": 1.59, "refractive_index_at_589_nm_by_polarisation": {"at 32° from c": 1.58, "at 49° from a": 1.59, "along b": 1.59}, "birefringence_at_long_wavelengths": 0.01, "birefringence_at_589_nm": 0.011, "abbe_number": 74, "onset_of_direct_absorption_at_1_per_μm_eV": 6.93, "onset_above_band_gap_eV": 0.92, "onset_of_direct_absorption_at_10_per_μm_eV": 7.67, "direct_absorption_at_589_nm_per_μm": 0, "efficiency_of_an_ideal_solar_cell_0.5_μm_thick_by_direct_absorption_percent": 0.0}, "structure": {"cell": {"a": 7.421, "b": 10.495, "c": 8.462, "beta": 106.81}, "sites": [["K", "4e", 0.1717, 0.1781, 0.0604], ["In", "4e", 0.2351, 0.5983, 0.2576], ["P", "4e", 0.1293, 0.6013, 0.8227], ["P", "4e", 0.4446, 0.6411, 0.6945], ["O", "4e", 0.0109, 0.0027, 0.2156], ["O", "4e", 0.0689, 0.7316, 0.7448], ["O", "4e", 0.1285, 0.5968, 0.999], ["O", "4e", 0.3235, 0.6075, 0.5229], ["O", "4e", 0.3427, 0.5757, 0.8192], ["O", "4e", 0.3586, 0.0846, 0.7611], ["O", "4e", 0.4623, 0.717, 0.2359]], "relaxed_in": "r²SCAN", "starting_structure": "a measured one from the Crystallography Open Database"}, "ground_state": {"method": "r²SCAN", "program": "dft", "energy_above_hull_meV_per_atom": 0, "magnetic_order": "none"}, "notes_on_the_results": {"notes": ["Every transition is moved up by 1.17 eV, which makes the least direct gap 6.01 eV, as in HSE06. That is also its band gap.", "The transition across r²SCAN's least direct gap, at Γ, is weak: its Kane energy 2|p|²/m is 0.02 eV, as a mean over polarisations. The first transition at that point whose mean Kane energy is 1 eV or more lies 1.66 eV higher.", "Direct absorption that is under 1 per μm, but can still matter in a thick piece, begins at the least direct gap of 6.01 eV.", "Some polarisation reaches 1 per μm at 6.67 eV, and at 7.14 eV all of them do, a spread of 0.47 eV. The first polarisation lies along b and the last at 34° from a, 90° apart.", "Up to 13 eV, the mean ε₂, smoothed by 0.1 eV, has peaks of 1.1 at 8.3 eV and 3.2 at 11.5 eV."]}, "run_times": {"this_property": ["HSE06 single point with band energies (44 atoms, 8 k-points, bands at 4 k-points): 40 s on 16 vCPUs (AMD EPYC).", "r²SCAN single point with independent-particle optics (44 atoms, 36 k-points, 282 bands, k·p interpolation between the k-points): 53 s on 16 vCPUs (AMD EPYC).", "r²SCAN single point with independent-particle optics (44 atoms, 36 k-points, 1 k-point for the optics, 84 empty bands): 30 s on 16 vCPUs (AMD EPYC).", "Together these used 33 vCPU-minutes."]}}